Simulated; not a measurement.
{"title": "Y dissolved in Cu", "series": ["Guests in Cu, on the host's site", "Y in elemental metals, on the host's site"], "method": "Plane-wave PAW DFT in our DFT code, in a neutral periodic cell of the ideal crystal, of fixed size, at 0 K, with no zero-point energy or spin–orbit coupling. The learned potential PET-MAD-S 1.6 proposed starting structures, and gives none of the values. r²SCAN relaxed them with quicker settings: a 2×2×2 k-mesh, a smearing of 0.2 eV, coarser grids, larger cores for a host's late metals, and plane waves that fade out around 390 eV. r²SCAN's energies are single points at those structures, on a 6×6×6 mesh (interpolated from a coarser one) with that cutoff at 450 eV and a search for lower electronic and magnetic states, and are extrapolated from a smearing of 0.1 eV to none. PBEsol, RPBE and optB86b-vdW gave single points on the coarse mesh, with spin only where r²SCAN has moments and with those structures stretched to each one's own lattice, and take r²SCAN's correction for the mesh.", "definitions": "A solution energy is that of putting one guest atom in the crystal, and is positive where that costs energy. The guest comes from hexagonal close-packed Y. A removed host atom joins the host. A relaxation volume is by how much the defect would swell a free crystal, from the cell's pressure. The strain energy is roughly what that swelling would take off the solution energy, and hasn't been taken off. A route's highest saddle includes the making of any vacancy, and so is its activation energy in equilibrium, along its easiest direction. Routes and sites that aren't listed aren't compared, and may be lower.", "known_errors": "These solution energies haven't been checked against measurements. In metals, solutes' activation energies by vacancies were on average 6% off the measured ones, and their differences 74%. That misses our mark for the differences. In tests, a final mesh 1.6 times as dense moved 9 solution energies by 0.03 eV on average (0.9% of their size, and 0.06 eV at most). Cells of twice the size moved 15 solution energies by 0.05 eV on average (1.4% of their size, and 0.19 eV at most). VASP in our DFT code's place moved 9 solution energies by 0.01 eV on average (0.3% of their size, and 0.03 eV at most).", "host": {"name": "Cu", "structure": "face-centred cubic", "space_group": "Fm-3m (225)", "r²SCAN lattice constants, Å": [3.576, 3.576, 3.576], "r²SCAN bulk modulus, GPa": 162, "supercell": "108 sites, at least 10.73 Å from their images"}, "sites": {"on the Cu site": {"solution energy, eV": {"r²SCAN": 0.86, "PBEsol": 0.8, "RPBE": 0.58, "optB86b-vdW": 0.57}, "agreement": "r²SCAN, PBEsol, RPBE and optB86b-vdW put it from 0.57 to 0.86 eV, a spread of 34% of r²SCAN's value.", "in r²SCAN": {"guest's nearest atoms' distances, Å": {"Cu": [2.68, 2.68, 2.68, 2.68, 2.68, 2.68, 2.68, 2.68, 2.68, 2.68, 2.68, 2.68]}, "guest's Bader charge, e": 1.53, "guest's Bader volume, Å³": 12.7, "guest's moment, μB": 0.0, "relaxation volume, Å³": 16.8, "those distances in the perfect crystal, Å": {"Cu": [2.53, 2.53, 2.53, 2.53, 2.53, 2.53, 2.53, 2.53, 2.53, 2.53, 2.53, 2.53]}, "guest's distance from the site, Å": 0.0, "largest move of a host atom, Å": 0.16, "strain energy of the fixed cell, eV": 0.12, "atoms around the guest (x y z from it, Å)": "Cu -1.90 0.00 -1.90; Cu -1.90 -1.90 0.00; Cu 0.00 -1.90 1.90; Cu 1.90 -1.90 0.00; Cu -1.90 1.90 0.00; Cu -1.90 0.00 1.90; Cu 0.00 -1.90 -1.90; Cu 1.90 0.00 1.90; Cu 1.90 1.90 0.00; Cu 0.00 1.90 1.90; Cu 0.00 1.90 -1.90; Cu 1.90 0.00 -1.90"}}}, "compared": {"each route's highest saddle over the guest on its lowest site, eV": {"by vacancies": {"r²SCAN": 1.29, "PBEsol": 1.4, "RPBE": 1.08, "optB86b-vdW": 1.26}}}, "run_times": ["r²SCAN relaxation of the perfect supercell, in our DFT code (108 atoms): 44 s on 16 vCPUs (AMD EPYC).", "r²SCAN single points at the full cutoff, on the fine mesh with a search for lower electronic states, and on the coarse mesh, in our DFT code (108 atoms): 1,082 s on 16 vCPUs (AMD EPYC).", "single points in PBEsol, RPBE, optB86b-vdW, in our DFT code (108 atoms): 160 s on 8 vCPUs (AMD EPYC).", "relaxations of a reference crystal or molecule in each functional, in our DFT code, 4 runs (1 to 2 atoms): 7 to 14 s each on 8 vCPUs (AMD EPYC).", "a search for single sites' forms with the learned potential PET-MAD-S 1.6, which only proposes structures (108 atoms): 90 s on 4 vCPUs (AMD EPYC).", "r²SCAN relaxations of one site, in our DFT code (108 atoms): 98 s on 8 vCPUs (Intel Xeon).", "r²SCAN single points at the full cutoff, on the fine mesh with a search for lower electronic states, and on the coarse mesh, in our DFT code (108 atoms): 46 s on one H100.", "single points in PBEsol, RPBE, optB86b-vdW, in our DFT code (108 atoms): 14 s on one H100."]}